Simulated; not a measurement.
{"formula": "ZrAs", "space_group": "P6_3/mmc", "property": "phonon spectrum", "method": {"name": "harmonic phonons by finite displacements in r²SCAN", "program": "The DFT code for the forces and phonopy 4.13 for the interpolation, with our own scripts for the force constants and sums", "known_error": "In our tests on crystals that r²SCAN makes metals without moments, the entropy at 298 K was typically 2% from the measured one and at worst 13% too low (13 crystals), the highest optical frequency at Γ, without any longitudinal shift, typically 4% and at worst 14% (14), and the zone's boundary wasn't tested."}, "notes": ["The force constants are from frozen waves at 8 distinct wavevectors, on a superlattice that is at least 15 Å across.", "The electrons are smeared by 0.15 eV, which weakens any anomaly that comes from the Fermi surface.", "The sums over the modes are given whether or not the crystal survives to each temperature, and leave out anharmonicity, thermal expansion and the electrons' part.", "The k-points can move a metal's low modes far: in our tests a denser mesh raised one by half in one metal, and made a large imaginary one real in another.", "An instability that the Fermi surface causes between the calculated wavevectors could be missed, as could a weak one to a uniform strain.", "The Debye temperature is that of a Debye spectrum with the same mean frequency, and can lie far from the usual one, which rests on the sound waves.", "The dispersion's lines are in the reciprocal axes of the conventional cell, and run from Γ up to the wave that doubles the primitive cell. A point with * is interpolated, which is least sure for the lowest branches, and can make a real mode imaginary."], "caution": "The crystal's structure or ground state is in some doubt; see the notes after the results.", "structure": {"cell": {"a": 3.832, "c": 12.89}, "sites": [["Zr", "4f", "1/3", "2/3", 0.6168], ["As", "2a", 0, 0, 0], ["As", "2c", "1/3", "2/3", 0.25]], "relaxed_in": "r²SCAN", "starting_structure": "a measured one from the Crystallography Open Database"}, "values": {"has_imaginary_modes": false, "highest_frequency_cm-1": 265, "optical_frequencies_at_gamma_cm-1": [93, 93, 106, 106, 132, 137, 161, 161, 176, 176, 191, 191, 213, 214, 222, 241, 256, 256, 258, 259, 259], "frequencies_at_zone_boundary_cm-1": {"A": [52, 52, 52, 52, 72, 72, 138, 138, 138, 138, 185, 185, 186, 186, 186, 186, 222, 222, 251, 251, 257, 257, 257, 257], "M": [85, 101, 114, 121, 126, 127, 130, 132, 147, 156, 157, 167, 177, 182, 192, 202, 205, 213, 244, 250, 257, 258, 258, 260], "L": [97, 97, 107, 107, 129, 129, 144, 144, 144, 144, 158, 158, 180, 180, 199, 199, 209, 209, 248, 248, 257, 257, 258, 258]}, "dispersion_cm-1": {"(ζ, 0, 0)": {"ζ = 0": [0, 0, 0, 93, 93, 106, 106, 132, 137, 161, 161, 176, 176, 191, 191, 213, 214, 222, 241, 256, 256, 258, 259, 259], "ζ = 1/8*": [32, 49, 66, 83, 92, 96, 110, 147, 152, 156, 159, 172, 178, 190, 191, 210, 213, 218, 244, 256, 258, 259, 260, 261], "ζ = 1/4": [66, 82, 83, 100, 107, 119, 122, 123, 154, 156, 170, 179, 180, 188, 190, 208, 209, 210, 247, 252, 256, 259, 260, 265], "ζ = 3/8*": [92, 92, 98, 108, 118, 126, 134, 140, 153, 155, 157, 170, 177, 185, 198, 203, 205, 209, 246, 250, 255, 258, 258, 261], "ζ = 1/2": [85, 101, 114, 121, 126, 127, 130, 132, 147, 156, 157, 167, 177, 182, 192, 202, 205, 213, 244, 250, 257, 258, 258, 260]}, "(ζ, ζ, 0)": {"ζ = 0": [0, 0, 0, 93, 93, 106, 106, 132, 137, 161, 161, 176, 176, 191, 191, 213, 214, 222, 241, 256, 256, 258, 259, 259], "ζ = 1/6*": [81, 87, 95, 102, 106, 113, 128, 136, 147, 158, 172, 172, 182, 189, 193, 205, 205, 206, 247, 250, 255, 258, 261, 263], "ζ = 1/4": [92, 94, 110, 115, 121, 126, 135, 136, 151, 151, 158, 165, 178, 189, 197, 197, 200, 202, 243, 246, 253, 255, 258, 259], "ζ = 1/3*": [93, 94, 113, 113, 120, 120, 131, 145, 154, 154, 155, 155, 174, 191, 193, 193, 201, 201, 239, 244, 253, 253, 257, 257], "ζ = 1/2": [85, 101, 114, 121, 126, 127, 130, 132, 147, 156, 157, 167, 177, 182, 192, 202, 205, 213, 244, 250, 257, 258, 258, 260]}, "(0, 0, ζ)": {"ζ = 0": [0, 0, 0, 93, 93, 106, 106, 132, 137, 161, 161, 176, 176, 191, 191, 213, 214, 222, 241, 256, 256, 258, 259, 259], "ζ = 1/8*": [13, 13, 18, 87, 87, 112, 112, 119, 149, 158, 158, 177, 177, 191, 191, 209, 217, 222, 242, 256, 256, 257, 259, 259], "ζ = 1/4*": [26, 26, 37, 76, 76, 104, 121, 121, 153, 153, 162, 180, 180, 190, 190, 202, 219, 222, 245, 256, 256, 256, 259, 259], "ζ = 3/8*": [39, 39, 54, 65, 65, 88, 130, 130, 146, 146, 174, 183, 183, 188, 188, 194, 221, 222, 248, 254, 256, 256, 258, 258], "ζ = 1/2": [52, 52, 52, 52, 72, 72, 138, 138, 138, 138, 185, 185, 186, 186, 186, 186, 222, 222, 251, 251, 257, 257, 257, 257]}}, "density_of_states": {"bin_width_cm-1": 20, "percent_of_modes": [0, 0, 1, 2, 9, 9, 10, 12, 7, 13, 11, 0, 22, 3]}, "mean_frequency_cm-1": 175, "mean_frequency_by_element_cm-1": {"Zr": 159, "As": 191}, "debye_temperature_of_the_mean_frequency_K": 336, "widest_gap_cm-1": 17, "branch_groups": [{"branches": 18, "range_cm-1": [0, 222], "kinetic_energy_percent": {"Zr": 55, "As": 45}}, {"branches": 6, "range_cm-1": [239, 265], "kinetic_energy_percent": {"As": 66, "Zr": 34}}], "zero_point_energy_meV_per_atom": 32.6, "vibrational_free_energy_meV_per_atom": {"50 K": 32, "100 K": 29, "200 K": 12, "298 K": -15, "600 K": -143, "1000 K": -373}, "vibrational_entropy_J_per_K_mol_atoms": {"50 K": 2.3, "100 K": 9.5, "200 K": 22.5, "298 K": 31.6, "600 K": 48.4, "1000 K": 61.0}, "isochoric_heat_capacity_J_per_K_mol_atoms": {"50 K": 5.9, "100 K": 15.1, "200 K": 21.7, "298 K": 23.4, "600 K": 24.5, "1000 K": 24.8}, "isochoric_specific_heat_at_298_K_J_per_g_K": 0.281, "mean_on_site_force_constant_N_per_m": {"Zr": 153, "As": 176}, "rms_displacement_along_one_axis_at_298_K_Å": {"Zr": 0.071, "As": 0.068}, "rms_displacement_along_one_axis_at_0_K_Å": {"Zr": 0.036, "As": 0.037}, "rms_displacement_by_axis_at_298_K_Å": {"Zr": {"c": 0.064, "perpendicular to c": 0.074}, "As": {"c": 0.068, "perpendicular to c": 0.068}}}, "ground_state": {"method": "r²SCAN", "program": "dft", "energy_above_hull_meV_per_atom": 0, "magnetic_order": "none"}, "notes_on_the_results": {"notes": ["The zone's boundary is listed only where a wave doubles the cell. The softest mode there has 56% of its kinetic energy on Zr and 44% on As, and moves the atoms mostly perpendicular to c.", "The remaining notes are on the crystal's structure and ground state.", "Learned potentials relaxed some other structures of this formula and put them higher, and DFT didn't calculate them, so one may still be lower."]}, "run_times": {"this_property": ["r²SCAN single point (8 atoms, 768 k-points): 25 s on 4 vCPUs (AMD EPYC).", "r²SCAN single point, 32 runs: from 24 s (8 atoms, 768 k-points) to 4.2 min (32 atoms, 192 k-points) on 16 vCPUs (AMD EPYC), summing to 47 min.", "phonopy, phonon spectrum and thermal properties from given force constants (8 atoms): 3 s on 4 vCPUs (AMD EPYC).", "phonopy, phonon density of states from given force constants (8 atoms): 3 s on 4 vCPUs (AMD EPYC).", "phonopy, phonon dispersion from given force constants (8 atoms): 2 s on 4 vCPUs (AMD EPYC).", "Together these used 13 vCPU-hours."]}}